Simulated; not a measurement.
{"reaction": "Al(OtBu)3 + H2O → Al(OH)(OtBu)2 + tBuOH", "what": "Exchange of OtBu in tris(tert-butoxo)aluminium with H2O, in the gas", "ligands": {"OtBu": "tert-butoxo", "OH": "hydroxo"}, "about": "Each species is calculated as one uncharged molecule in vacuum, in its lowest form found, whatever its form in a real solid, liquid or vapour. Molecules are chosen to fill series, and some have never been made.", "series": ["Exchange of OtBu in M(OtBu)3 with H2O, in the gas", "Exchange of X in AlX3 with H2O, in the gas", "Exchange of OtBu in Al(OtBu)3 with a co-reactant, in the gas"], "method": {"program": "The DFT code, in Gaussian basis sets, with all electrons and scalar relativity (X2C).", "structures": "Shapes, conformers and spins were searched with the learned potential OrbMol-v2. The lowest few of each spin were then relaxed in PBE0-D3(BJ), which also gave the harmonic vibrations. That used x2c-TZVPPall on C and H, and the energies' basis on other atoms.", "energies": "Single points on those structures, each with a search for lower electronic states, in x2c-TZVPPall (quadruple zeta from K on) with added diffuse functions, and with no counterpoise correction. Open shells are unrestricted, and so is a singlet where that lowers it. Each species has the spin that is lowest in ωB97M-V, which is the main method. ωB97M(2) is a double hybrid.", "CCSD(T)": "On restricted Hartree–Fock orbitals, in x2c-TZVPPall, plus MP2's change on going to x2c-QZVPPall with added diffuse functions. Hf to Hg instead have cc-pwCVTZ-PP and cc-pwCVQZ-PP, with core potentials. The valence is correlated, with any shells just under it, and the rest is frozen. It isn't extrapolated to a complete basis.", "thermal_terms": "An ideal gas at 1 bar, of rigid rotors with PBE0-D3(BJ)'s unscaled harmonic vibrations. The entropy of modes under about 100 cm⁻¹ is damped by Grimme's formula. Only one conformer counts, so entropies and free energies of floppy molecules are rough. All the methods share these terms, and the spin–orbit shift.", "charges_and_bond_orders": "Intrinsic charges and spin populations come from the DFT code's own form of intrinsic atomic orbitals, and bond orders are Wiberg–Mayer indices in similar orbitals.", "spin_orbit_coupling": "Only degenerate radicals' first-order lowering is counted, from their PBE0 orbitals, or for a free atom from the DFT code's built-in PBE atom."}, "check_against_measurements": "This reaction counts as unchecked, as the check had too few cases like it. On 30 measured exchange enthalpies (nearly all the mean, per ligand, of replacing all of a centre's halides, methyls or hydrides with HF or water), ωB97M-V is off by a mean of 5 kJ/mol (11%), and passes the marks that were set beforehand.", "check_of_the_search": "Of 139 random reactions that were searched again, with 2.5 times the effort and other random starts, 0 of 263 species and 2 of 32 saddles came out over 4 kJ/mol lower. The largest fall in a barrier was 41 kJ/mol (13%). The reaction enthalpies moved by a mean of 0.1 kJ/mol (0.04%). That leaves out 1 whose repeat hadn't ended.", "products_less_reactants": {"enthalpy_at_298_K_kJ_per_mol": {"ωB97M-V": 4.8, "PBE0-D3(BJ)": 4.2, "r²SCAN-D4": 3.1, "ωB97M(2)": 4.0, "CCSD(T)": 4.7}, "agreement": "The 5 values leave its sign open, as at least one is within 4 kJ/mol of zero. They span 2 kJ/mol, or 37% of ωB97M-V's.", "its_parts_kJ_per_mol": {"ωB97M-V electronic energy": 4.3, "spin–orbit shift": 0.0, "PBE0-D3(BJ) zero-point energy": 4.8, "heating to 298 K": -4.3}, "PBE0-D3(BJ)_entropy_at_298_K_J_per_mol_K": 43, "ωB97M-V_Gibbs_energy_at_1_bar_kJ_per_mol": {"298 K": -8, "500 K": -19, "700 K": -31}, "D3(BJ)_dispersion's_part_of_PBE0's_value_kJ_per_mol": 10.4}, "barrier": {"path": "One step, in the reactant's spin, in which one molecule of the co-reactant binds to the centre, and passes a hydrogen to the leaving ligand's donor atom. No other mechanism was searched, and one may be faster. Any complex of the two reactants isn't calculated here. Where a Lewis acid meets a base such as NH3 or H2O, the barrier from their complex can be higher by 100 kJ/mol or more.", "search": "It's the lowest found in 48 tries with the learned potential OrbMol-v2, refined in PBE0-D3(BJ). Only the potential's own saddle, which lies close by, was followed downhill to both sides.", "check_against_measurements": "This kind of step is unchecked, as the check had no such case. A check on 9 measured activation energies (of β-hydride elimination from alkyls of B, Al and Ga, and of the decay of SiH4, Si2H6 and GeH4) missed its marks, as only 5 gave a saddle in PBE0. With ωB97M-V added for such saddles, 9 of the same cases give one, and ωB97M-V is off by a mean of 10 kJ/mol (6.3%), and most on Si2H6, whose saddle lies under its products. Its changes between like molecules are 83% off, and too few are clear for a verdict.", "notes": ["The saddle lies below the separate reactants, which first bind to each other.", "In enthalpy the saddle lies below the separate products, so parting those takes more than this barrier."], "from_the_separate_reactants_to_the_saddle_without_tunnelling": {"enthalpy_at_298_K_kJ_per_mol": {"ωB97M-V": -62.5, "PBE0-D3(BJ)": -69.1, "r²SCAN-D4": -74.3, "ωB97M(2)": -57.8, "CCSD(T)": -59.5}, "agreement": "The 5 values agree on its sign. They span 16 kJ/mol, or 26% of ωB97M-V's.", "its_parts_kJ_per_mol": {"ωB97M-V electronic energy": -57.1, "spin–orbit shift": 0.0, "PBE0-D3(BJ) zero-point energy": 0.7, "heating to 298 K": -6.1}, "PBE0-D3(BJ)_entropy_at_298_K_J_per_mol_K": -152, "ωB97M-V_Gibbs_energy_at_1_bar_kJ_per_mol": {"298 K": -17, "500 K": 14, "700 K": 44}, "D3(BJ)_dispersion's_part_of_PBE0's_value_kJ_per_mol": -13.8}, "saddle_in_PBE0-D3(BJ)": {"imaginary_wavenumber_cm⁻¹": 1032, "breaking": [{"bond": "O–H", "length_Å": 1.203, "order": 0.42}, {"bond": "Al–O", "length_Å": 1.828, "order": 0.48}], "forming": [{"bond": "O–H", "length_Å": 1.24, "order": 0.39}, {"bond": "Al–O", "length_Å": 1.867, "order": 0.44}], "moving_hydrogen's_intrinsic_charge_e": 0.39, "centre's_intrinsic_charge_e": 1.38, "atoms_Å": "Al 0.000 0.000 0.000; C 1.105 -1.615 -2.751; C 2.001 -1.411 -1.533; C 2.760 -2.694 -1.225; C 2.978 -0.270 -1.794; O 1.222 -1.105 -0.406; H 0.567 -0.693 -2.987; H 1.687 -1.896 -3.631; H 0.383 -2.411 -2.556; H 2.059 -3.505 -1.021; H 3.384 -2.553 -0.341; H 3.400 -2.988 -2.059; H 3.596 -0.102 -0.910; H 3.634 -0.492 -2.639; H 2.432 0.650 -2.015; C 1.789 0.077 2.921; C 0.285 -0.153 2.838; C -0.020 -1.646 2.883; C -0.423 0.564 3.978; O -0.206 0.395 1.635; H 2.290 -0.419 2.087; H 2.008 1.146 2.873; H 2.199 -0.315 3.855; H 0.318 -2.092 3.820; H -1.096 -1.810 2.791; H 0.485 -2.158 2.060; H -0.088 0.193 4.948; H -0.222 1.636 3.928; H -1.502 0.415 3.901; C -1.427 3.199 0.043; C -0.226 2.867 -0.829; C 1.070 3.221 -0.120; C -0.316 3.564 -2.175; O -0.206 1.457 -1.084; H -2.355 2.923 -0.462; H -1.462 4.269 0.255; H -1.369 2.655 0.987; H 1.929 2.939 -0.731; H 1.131 2.698 0.837; H 1.121 4.294 0.073; H -1.232 3.274 -2.695; H -0.323 4.648 -2.049; H 0.535 3.292 -2.801; O -1.611 -0.309 -0.892; H -1.202 0.749 -1.293; H -1.667 -0.999 -1.553"}}, "rates": {"method": "Transition-state theory for this one path, with no tunnelling or recrossing, for a free precursor molecule in 100 Pa of the co-reactant. It's capped where the step or its reverse would outrun the collisions of hard spheres 5 Å across. Where the two bind by over about 90 kJ/mol, most of the precursor can be held as their complex, and reacts more slowly than this. It's the forward rate alone, in the high-pressure limit, so a small molecule at a reactor's pressure can be far slower, and a surface far faster. The rates aren't checked against measurements, and an error of 10 kJ/mol changes one 8-fold at 300 °C. The methods share their entropies, whose error can be tenfold too, and isn't in the spread.", "200 °C": "In every method it's at the cap that the reactants' meeting sets, 10^7.0 per s, so the energies don't limit it.", "300 °C": "In every method it's at the cap that the reactants' meeting sets, 10^6.9 per s, so the energies don't limit it.", "400 °C": {"log10_of_the_rate_per_s": {"ωB97M-V": 6.9, "PBE0-D3(BJ)": 6.9, "r²SCAN-D4": 6.9, "ωB97M(2)": 6.7, "CCSD(T)": 6.8}, "spread_across_methods_in_powers_of_ten": 0.2, "at the cap that the reactants' meeting sets": ["ωB97M-V", "PBE0-D3(BJ)", "r²SCAN-D4"]}}, "species": [{"species": "Al(OtBu)3", "name": "tris(tert-butoxo)aluminium", "formula": "C12H27AlO3", "spin": "singlet", "starts_relaxed": {"by the learned potential": 48, "by DFT, until clearly higher": 2}, "in_PBE0-D3(BJ)": {"bonds_to_the_centre": [{"ligand": "OtBu", "count": 3, "distances_Å": {"Al–O": 1.683}, "bond_order": 0.8, "relaxed_force_constant_N_per_m": 408, "ligand's_intrinsic_charge_e": -0.47}], "angles_degrees": {"O–Al–O": [120]}, "centre's_charge_e": {"intrinsic": 1.41, "Bader": 2.52}, "dipole_moment_D": 0.0, "highest_filled_level_eV": -7.75, "orbital_gap_eV": 7.31, "zero_point_energy_kJ_per_mol": 994.2, "entropy_at_298_K_J_per_mol_K": 619, "strongest_harmonic_infrared_bands_[cm⁻¹,km/mol]": [[1093, 725], [1230, 557], [1389, 134], [3124, 130], [3133, 275]], "atoms_Å": "Al 0.000 0.000 0.000; C 0.103 -1.976 -2.724; C 1.263 -1.874 -1.743; C 1.874 -3.244 -1.495; C 2.317 -0.908 -2.268; O 0.781 -1.406 -0.495; H -0.341 -0.992 -2.888; H 0.436 -2.366 -3.688; H -0.663 -2.646 -2.330; H 1.120 -3.924 -1.093; H 2.686 -3.168 -0.771; H 2.269 -3.671 -2.418; H 3.132 -0.815 -1.549; H 2.733 -1.257 -3.215; H 1.877 0.079 -2.431; C 1.200 -0.850 3.029; C -0.281 -0.599 2.776; C -1.014 -1.919 2.575; C -0.893 0.180 3.930; O -0.428 0.200 1.615; H 1.639 -1.397 2.191; H 1.727 0.100 3.143; H 1.351 -1.437 3.937; H -0.947 -2.546 3.465; H -2.069 -1.733 2.364; H -0.579 -2.468 1.736; H -0.816 -0.377 4.865; H -0.381 1.136 4.051; H -1.947 0.380 3.729; C -2.407 2.293 -0.533; C -0.980 2.473 -1.033; C -0.193 3.360 -0.078; C -0.976 3.064 -2.434; O -0.351 1.206 -1.120; H -2.959 1.633 -1.205; H -2.931 3.249 -0.485; H -2.404 1.854 0.468; H 0.838 3.463 -0.424; H -0.185 2.924 0.924; H -0.633 4.357 -0.013; H -1.519 2.410 -3.119; H -1.449 4.049 -2.446; H 0.048 3.166 -2.796"}}, {"species": "H2O", "name": "water", "formula": "H2O", "smiles": "O", "spin": "singlet"}, {"species": "Al(OH)(OtBu)2", "name": "bis(tert-butoxo)(hydroxo)aluminium", "formula": "C8H19AlO3", "spin": "singlet", "starts_relaxed": {"by the learned potential": 40, "by DFT, until clearly higher": 2}, "in_PBE0-D3(BJ)": {"bonds_to_the_centre": [{"ligand": "OH", "count": 1, "distances_Å": {"Al–O": 1.693}, "bond_order": 0.8, "relaxed_force_constant_N_per_m": 406, "ligand's_intrinsic_charge_e": -0.5}, {"ligand": "OtBu", "count": 2, "distances_Å": {"Al–O": 1.681}, "bond_order": 0.8, "relaxed_force_constant_N_per_m": 416, "ligand's_intrinsic_charge_e": -0.47}], "angles_degrees": {"O–Al–O": [119, 120, 121]}, "centre's_charge_e": {"intrinsic": 1.45, "Bader": 2.52}, "dipole_moment_D": 0.33, "highest_filled_level_eV": -7.79, "orbital_gap_eV": 7.21, "zero_point_energy_kJ_per_mol": 699.4, "entropy_at_298_K_J_per_mol_K": 527, "strongest_harmonic_infrared_bands_[cm⁻¹,km/mol]": [[353, 99], [651, 168], [1097, 402], [1230, 282], [3134, 180]], "atoms_Å": "Al 0.000 0.000 0.000; O 0.787 0.413 -1.441; H 0.770 -0.158 -2.206; C -0.685 -2.339 2.321; C -1.588 -2.085 1.121; C -2.754 -1.189 1.518; C -2.098 -3.400 0.551; O -0.839 -1.453 0.097; H 0.165 -2.957 2.026; H -0.310 -1.393 2.719; H -1.224 -2.855 3.117; H -2.383 -0.240 1.915; H -3.370 -1.662 2.285; H -3.383 -0.985 0.650; H -2.723 -3.212 -0.323; H -2.688 -3.945 1.290; H -1.259 -4.026 0.244; C 0.313 2.681 2.998; C 0.663 2.301 1.567; C 0.103 3.326 0.591; C 2.172 2.181 1.402; O 0.064 1.042 1.318; H -0.770 2.738 3.116; H 0.744 3.648 3.264; H 0.694 1.928 3.690; H -0.982 3.387 0.692; H 0.344 3.044 -0.437; H 0.520 4.318 0.779; H 2.565 1.424 2.083; H 2.420 1.894 0.377; H 2.669 3.128 1.620"}}, {"species": "tBuOH", "name": "tert-butanol", "formula": "C4H10O", "smiles": "CC(C)(C)O", "spin": "singlet"}], "run_times": ["search over shapes, conformers and spins, with the learned potential OrbMol-v2, 4 runs (3 to 43 atoms): 13 to 480 s each on 4 vCPUs (AMD EPYC).", "PBE0-D3(BJ) relaxations and vibrations, in the DFT code, 2 runs (31 to 43 atoms): 275 to 514 s each on 16 vCPUs (AMD EPYC, Intel Xeon).", "single points in four functionals, with PBE0's charges and bond orders, in the DFT code, 3 runs (31 to 46 atoms): 148 to 395 s each on 16 vCPUs (AMD EPYC, Intel Xeon).", "PBE0-D3(BJ) relaxations and vibrations, in the DFT code, 2 runs (3 to 15 atoms): 7 to 30 s each on 4 vCPUs (AMD EPYC).", "single points in four functionals, with PBE0's charges and bond orders, in the DFT code, 2 runs (3 to 15 atoms): 13 to 38 s each on 4 vCPUs (AMD EPYC).", "CCSD(T) in a triple-zeta basis, and MP2 in a quadruple-zeta one, in the DFT code, 3 runs (31 to 46 atoms): 45 to 186 s each on one H200.", "CCSD(T) in a triple-zeta basis, and MP2 in a quadruple-zeta one, in the DFT code (3 atoms): 3 s on 4 vCPUs (AMD EPYC).", "CCSD(T) in a triple-zeta basis, and MP2 in a quadruple-zeta one, in the DFT code (15 atoms): 28 s on 16 vCPUs (AMD EPYC).", "search for the saddle point, with the learned potential OrbMol-v2 (46 atoms): 2,151 s on 4 vCPUs (AMD EPYC).", "PBE0-D3(BJ) saddle search and vibrations, in the DFT code (46 atoms): 500 s on 16 vCPUs (AMD EPYC)."]}